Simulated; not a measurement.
{"formula": "PdTeI2", "space_group": "P-1", "property": "Seebeck coefficient against doping and temperature", "of": {"carriers": "electrons"}, "method": {"name": "Boltzmann equation at a constant relaxation time, on HSE06's bands with spin–orbit coupling, as our own script fitted them to its levels and r²SCAN's", "program": "The DFT code and BoltzTraP2 26.3.1", "known_error": "In our tests on 16 doped crystals with gaps under 1 eV in r²SCAN, it missed 66 measured coefficients by 20 μV/K in the median, and nine in ten by under 70. Our checks add no k-points between the lines that a note describes, so a value can occasionally be off by several times what they show, above all where many bands cross near an edge, as in a supercell."}, "notes": ["The undoped values hang on the gap, and the coefficient above all on the assumption that electrons and holes have the same relaxation time. At 300 K they hold only for a perfect crystal, since a real one's defects can outnumber so few carriers.", "Each mass is that of one parabolic band with as many electrons and the same conductivity or Seebeck coefficient. Those are of the electrons alone, and count the undoped crystal's own among them.", "The values without an axis are for grains of all orientations side by side. In so low a symmetry the axes are the conductivity's principal ones, which are found anew at each doping and temperature.", "While one sign of carrier conducts, the coefficient depends on how the relaxation time changes with energy, and not on its length. The second set of values has scattering in proportion to the density of states, which in doped crystals missed measurements by more, nearly always falling short, and sometimes had the wrong sign.", "Doping only moves the Fermi level in the static crystal's bands, which is crude at 10²¹ per cm³. Phonon drag and polarons are left out, and whether the crystal can be so doped or so heated isn't calculated."], "caution": "The crystal's structure or ground state is in some doubt; see the notes after the results.", "structure": {"cell": {"a": 4.151, "b": 7.009, "c": 9.319, "alpha": 68, "beta": 84.76, "gamma": 86.71}, "sites": [["Pd", "2i", 0.2443, 0.2552, 0.4865], ["Te", "2i", 0.309, 0.9912, 0.3498], ["I", "2i", 0.1869, 0.4607, 0.6883], ["I", "2i", 0.2764, 0.7934, 0.9214]], "relaxed_in": "r²SCAN+rVV10", "starting_structure": "a calculated one from the Materials Project"}, "values": {"net_doping_per_cm3": [1e+18, 1e+19, 1e+20, 1e+21], "seebeck_coefficient_microvolt_per_K": {"300 K": [-459, -265, -100, -44], "600 K": [-405, -360, -182, -79], "900 K": [-144, -303, -244, -106]}, "seebeck_coefficient_with_scattering_by_density_of_states_microvolt_per_K": {"300 K": [-413, -223, -66, -9], "600 K": [-392, -300, -117, -13], "900 K": [-202, -273, -160, -27]}, "seebeck_coefficient_by_axis_microvolt_per_K": {"best conducting": {"300 K": [-463, -268, -100, -40], "600 K": [-454, -361, -182, -73], "900 K": [-210, -333, -241, -98]}, "second": {"300 K": [-451, -258, -94, -56], "600 K": [-352, -350, -178, -96], "900 K": [-61, -268, -256, -128]}, "third": {"300 K": [-456, -264, -109, -49], "600 K": [-265, -367, -191, -84], "900 K": [-25, -222, -242, -107]}}, "conductivity_over_relaxation_time_1e18_per_ohm_m_s": {"300 K": [0.061, 0.6, 5.6, 45], "600 K": [0.079, 0.56, 5.3, 43], "900 K": [0.48, 0.72, 4.9, 39]}, "conductivity_over_relaxation_time_by_axis_1e18_per_ohm_m_s": {"best conducting": {"300 K": [0.12, 1.2, 12, 91], "600 K": [0.15, 1.1, 11, 85], "900 K": [0.88, 1.4, 9.9, 77]}, "second": {"300 K": [0.037, 0.36, 3.2, 28], "600 K": [0.047, 0.32, 2.9, 27], "900 K": [0.31, 0.43, 2.8, 26]}, "third": {"300 K": [0.023, 0.23, 2.2, 17], "600 K": [0.037, 0.22, 2.2, 17], "900 K": [0.26, 0.33, 2.1, 16]}}, "undoped_seebeck_coefficient_microvolt_per_K": {"300 K": -244, "600 K": -146, "900 K": -113}, "undoped_seebeck_coefficient_with_scattering_by_density_of_states_microvolt_per_K": {"300 K": -310, "600 K": -226, "900 K": -184}, "undoped_seebeck_coefficient_by_axis_microvolt_per_K": {"best conducting": {"300 K": -468, "600 K": -255, "900 K": -180}, "second": {"300 K": 39, "600 K": -10, "900 K": -28}, "third": {"300 K": 18, "600 K": 24, "900 K": 3}}, "undoped_conductivity_over_relaxation_time_1e18_per_ohm_m_s": {"300 K": 0.00016, "600 K": 0.051, "900 K": 0.47}, "undoped_conductivity_over_relaxation_time_by_axis_1e18_per_ohm_m_s": {"best conducting": {"300 K": 0.00027, "600 K": 0.088, "900 K": 0.84}, "second": {"300 K": 0.00012, "600 K": 0.034, "900 K": 0.31}, "third": {"300 K": 0.0001, "600 K": 0.03, "900 K": 0.26}}, "undoped_carriers_of_each_sign_per_cm3": {"300 K": 1700000000000000.0, "600 K": 5.7e+17, "900 K": 5.9e+18}, "fermi_level_above_the_conduction_band_bottom_eV": {"300 K": [-0.07, -0.01, 0.09, 0.34], "600 K": [-0.19, -0.08, 0.06, 0.32], "900 K": [-0.22, -0.16, 0.01, 0.29]}, "conductivity_mass_in_electron_masses": {"300 K": [0.46, 0.47, 0.5, 0.62], "600 K": [0.5, 0.51, 0.53, 0.66], "900 K": [0.55, 0.56, 0.57, 0.72]}, "seebeck_mass_in_electron_masses": {"300 K": [0.77, 0.77, 0.77, 1.5], "600 K": [0.83, 0.83, 0.89, 1.4], "900 K": [0.96, 0.97, 1.0, 1.3]}, "highest_power_factor_over_relaxation_time_1e10_W_per_m_K2_s": {"300 K": 9.1, "600 K": 27, "900 K": 46}, "doping_at_that_power_factor_per_cm3": {"300 K": 8e+20, "600 K": 8e+20, "900 K": 7e+20}, "seebeck_coefficient_at_that_power_factor_microvolt_per_K": {"300 K": -49, "600 K": -90, "900 K": -126}, "with_a_coefficient_of_at_least_100_microvolt_per_K": {"highest_power_factor_over_relaxation_time_1e10_W_per_m_K2_s": {"300 K": 5.9, "600 K": 27}, "doping_at_that_power_factor_per_cm3": {"300 K": 5e+19, "600 K": 6e+20}, "seebeck_coefficient_at_that_power_factor_microvolt_per_K": {"300 K": -137, "600 K": -101}}, "gap_of_these_bands_eV": 0.49}, "ground_state": {"method": "r²SCAN+rVV10", "program": "dft", "energy_above_hull_meV_per_atom": 6, "magnetic_order": "none"}, "notes_on_the_results": {"notes": ["The bands are r²SCAN's, corrected by a fit to HSE06's own levels at 56 k-points. Near the edges the fit misses a point that is left out of it by about 11 meV, on average.", "The bands have a gap of 0.49 eV, against a gap of 0.19 eV in r²SCAN with spin–orbit coupling. HSE06 was made self-consistent on a thin k-mesh, which can widen a narrow gap by about 0.05 eV.", "Within 0.3 eV of their bottom, the conduction bands have minima at a point near k = (−0.44, 0.02, 0.08) (2 valleys), at a point near k = (0.16, −0.38, 0.17) (2 valleys, 0.25 eV higher) and at the zone-boundary point k = (0.5, 0, 0) (one valley, 0.27 eV higher). Here k is in the reciprocal axes of the conventional cell. Valleys with a barrier of under 15 meV between them count as one. Where two bands cross, the interpolation can make the crossing look like a valley.", "The sums count the calculated bands' states within 1.2 eV of the band edges, with BoltzTraP2's limit on the Fermi function's argument (fd._FD_XMAX) set to 60. For the second set, our script finds the mean squared velocity at each energy in bins of 0.005 meV, on up to eight randomly shifted k-meshes.", "BoltzTraP2 interpolated the bands from 4,363 k-points that symmetry leaves distinct, and misses further points near the edges by about 1 meV. The crystal's lattice planes lie up to 8.6 Å apart, so each k-point near a band edge was put on a line of 16 across the zone, at right angles to those planes. As a check, the sums were repeated with lines of half as many, and with a Fourier series that is smoother from one line to the next, each time with other random shifts. That changes the given tables of Seebeck coefficients and conductivities by 3% or less, with a coefficient's size taken as at least 86 μV/K and at most 500.", "The undoped crystal's own electrons and holes change the coefficient by 10 μV/K or more up to 10¹⁸ per cm³ at 600 K and up to 10¹⁹ at 900 K, and the second set's often at heavier doping and lower temperature too. Those values hang on the gap, and on giving electrons and holes the same relaxation time.", "The highest power factor is sought among the dopings of 10¹⁷ to 10²¹ per cm³ that give the coefficient the carriers' own sign, and leave the Fermi level within 0.5 eV of the gap. At 300 and 600 K its coefficient is under 100 μV/K in size, so the carriers' own conduction of heat would leave a poor thermoelectric.", "The remaining notes are on the crystal's structure and ground state.", "In r²SCAN+rVV10, a gap as narrow as this crystal's is often half the real one, or less."]}, "run_times": {"this_property": ["r²SCAN single point (8 atoms, 48 k-points): 13 s on 4 vCPUs (AMD EPYC).", "r²SCAN single point (8 atoms, 160 k-points): 13 s on 16 vCPUs (AMD EPYC).", "r²SCAN single point with band energies, 2 runs (8 atoms, 96 k-points): 11 s (bands at 295 k-points) and 12 s (bands at 52 k-points) on 16 vCPUs (AMD EPYC).", "r²SCAN single point with band energies (8 atoms, 96 k-points, bands at 30 k-points): 29 s on 4 vCPUs (AMD EPYC).", "r²SCAN+SOC single point with band energies, 10 runs (8 atoms, 84 k-points): from 18 s (bands at 14 k-points) to 50 s (bands at 103 k-points) on 16 vCPUs (AMD EPYC), summing to 6.0 min.", "Gaussian-process model of a hybrid's correction to the bands, 4 runs: 2 to 3 s each on 4 vCPUs (AMD EPYC), summing to 9 s.", "HSE06+SOC single point with band energies, 4 runs (8 atoms, 24 k-points, light settings): from 99 s to 1.9 min (both of those: bands at 12 k-points) on 16 vCPUs (AMD EPYC), summing to 7.0 min.", "r²SCAN+SOC single point with band energies, 34 runs (8 atoms, 84 k-points): from 46 s to 2.4 min (both of those: bands at 110 k-points) on 16 vCPUs (Intel Xeon), summing to 49 min.", "BoltzTraP2, band interpolation and Boltzmann transport, 3 runs (8 atoms, 7 bands): from 45 s (2,183 irreducible k-points) to 2.4 min (4,363 irreducible k-points) on 4 vCPUs (AMD EPYC), summing to 5.3 min.", "BoltzTraP2, band interpolation and search for valleys (8 atoms, 7 bands, 617 irreducible k-points): 8 s on 4 vCPUs (AMD EPYC).", "Together these used 17 vCPU-hours."]}}